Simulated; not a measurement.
{"subject": "A step of wet etching: the Si–N bond of Si(OH)₃–NHBH₂, attacked in water by HF₂⁻, with 3 further water molecules", "context": "The cluster is a free molecule that stands for one site of SiBN, with no lattice to hold it. The etchant is met in buffered and dilute HF. Clusters and etchants are crossed systematically, so this needn't be a workable etch, and one step's rate isn't a film's etch rate.", "cluster_smiles": "B[NH:2][Si:1](O)(O)O", "etchant_smiles": "[F-:3].F", "numbered_atoms": "1 is the centre, 2 leaves it, and 3 or an atom like it attacks. Protons on N, O, S and halogens are free to move, so the names are of the starting forms.", "total_charge": -1, "method": {"search": "A learned potential (OrbMol-v2), with a correction for the solvent that we fitted to DFT, searched at random for the complexes, intermediates and saddles, with protons passing directly or by way of the other molecules. It kept only paths on which the named etchant breaks the named bond, though a water may bind the centre too, and which leave the cluster's other bonds whole. So an attack by another of the molecules, on another bond or on a capping group may be faster. Most of that search ran on a quicker network that we taught to copy the potential, which then refined the lowest. All structures are closed shells, so no path by way of radicals, or of the solid's own electrons and holes, was searched.", "structures_and_vibrations": "B3LYP-D4 in PySCF, in a C-PCM continuum of water with SMD's radii (but at least 2 Å for metals), then converged the lowest candidates, followed each saddle downhill to both its ends by relaxations in short steps, and gave the vibrations, by differences of its forces. Its basis is def2-SVP on H to F, and def2-TZVP on heavier atoms without the main groups' f functions, with diffuse functions on N, chalcogens and halogens. Every structure, vibration and energy here is from DFT or beyond. ", "energies": "Final energies are single points by PySCF, in the def2-TZVPD basis with density fitting, in SMD's continuum of water at 25 °C, with SMD18's radii for Br and I and at least 2 Å for each metal. Elements past Kr have def2's scalar-relativistic core potentials, and there is no other relativity, no spin–orbit coupling and no counterpoise correction. The second continuum is C-PCM, with 1.2 times the van der Waals radii (1.32 Å for H, and at least 2.4 Å for metals) and no surface tensions. The values in a vacuum are on the same structures. There most ions with two or more negative charges don't bind their last electrons, which only the basis holds in. CCSD(T) is a composite estimate of its basis limit in a vacuum, with ωB97M-V's solvation energy added: Hartree–Fock in quadruple zeta, MP2's correlation extrapolated from triple and quadruple zeta (both by PySCF), and Psi4's DLPNO-CCSD(T) less its local MP2 in triple zeta, with its normal cut-offs, but for a tight one on pairs and looser ones on triples. The bases are jun-cc-pV(n+d)Z for H, B to F and Al to Cl, cc-pwCVnZ for the d block, and aug-cc-pwCVnZ less its highest diffuse shell for the heavier p block, with core potentials from Cu on. The d block's outer cores and the heavier p block's d shells are correlated, and other cores are frozen. On 14 small reactions of ours, the local approximation was 0.014 eV (0.6% of their mean size) from canonical CCSD(T) on average, and at most 0.04 eV (3%), and bound every complex a little too weakly.", "charges_and_bond_orders": "Charges, Wiberg's bond orders (both in intrinsic atomic orbitals) and frontier levels are ωB97M-V's in SMD. Atoms are numbered by their lines in that point's own structure, and angles are in degrees.", "free_energies": "A free energy adds to each method's energy the zero-point and thermal terms of a rigid rotor and harmonic oscillator, with Grimme's free-rotor entropy for soft modes, at 1 mol/L. Each state is the lowest arrangement that was found for it, with no symmetry number or entropy of conformers, so values are for one bond. Changes of conformer and of hydrogen bonds, the moves of protons away from an intermediate's centre or within the reactants' and products' complexes, and a metal's uptake of water are all taken to be fast.", "barriers_and_rates": "The barrier is the largest rise in free energy along the path, from the separate reactants, their complex, or any intermediate that is reached before that rise's top. B3LYP-D4, with estimated thermal terms, judges which minima off the path are so reached. But where such a minimum seemed deep enough to raise the barrier, and its way in lay within about 30 kJ/mol of that top, ωB97M-V at 25 °C settles it for all methods. Every method's barrier is along the path that is lowest by ωB97M-V, which needn't be its own lowest. Rates are Eyring's, with no tunnelling or recrossing. The continuum is that of pure water at 25 °C at every temperature, which is a rough stand-in for a hot or concentrated bath, and its own entropy is counted in the energy. Bringing molecules together costs a gas's entropy here, so a barrier from the separate reactants probably grows too fast with temperature, by roughly 15 kJ/mol in 100 K, and these rates give no reliable activation energy."}, "known_errors": "These calculations missed their check against measurements, in every method. On 31 measured rates of molecules in water, ωB97M-V's barriers are 13 kJ/mol (17%) off on average, which is over a hundredfold in rate. It orders 49 of 53 clearly different pairs of molecules' rates rightly, but its differences are about as far off as the measured ones are large. Against 19 etch rates of Si, Ge and their compounds, each taken as one site's barrier, it's 27 kJ/mol (30%) off, and orders only 16 of 21 clear pairs rightly, so it doesn't predict selectivities. Its 22 activation energies are 30 kJ/mol (51%) too low on average. No molecule tested an oxidation, fluoride's attack on Si, or any bond of Si or Ge but Si–O, and nothing tested HfO₂, ZrO₂, a low-k film or any III–V compound but AlN. For Si–N bonds, ωB97M-V's barriers are 38 kJ/mol (40%) too low on average against six etch rates of silicon nitride, and they wrongly make it faster than silica in dilute HF. In our own tests, three new searches in place of the one, with an earlier and less thorough way of following them up, moved 102 barriers by 4 kJ/mol (6%) on average, 13 of them by over 10, and by at most 26. Converging and vibrating the structures again in a triple-zeta basis on every atom moved 21 smaller cases' barriers by 1.2 kJ/mol (1.4%) on average, and by at most 4. The forces leave out the grid's response. Adding it, on a finer grid, moved 34 structures' free energies by 0.3 kJ/mol on average (0.4% of a typical barrier), and by at most 3.", "separate_reactants": {"about": "The zero of every level is the cluster alone at 1 mol/L, and the etchant together with its waters at 1 mol/L, each in the continuum. The etchant's waters are arranged as in a further search, for forms with fewer hydrogen bonds, whose softer vibrations lower the free energy. ", "cluster": {"centre": "Si3", "centre's_charge": 1.93, "centre's_neighbours": [{"atoms": "Si3–N2", "group": "NH(B), which leaves", "length_ang": 1.727, "bond_order": 0.69, "charge": -0.98, "hydrogen_bonds_accepted": 0}, {"atoms": "Si3–O4", "group": "OH", "length_ang": 1.638, "bond_order": 0.76, "charge": -0.91, "hydrogen_bonds_accepted": 0, "angle_from_the_leaving_atom": 103}, {"atoms": "Si3–O5", "group": "OH", "length_ang": 1.637, "bond_order": 0.75, "charge": -0.91, "hydrogen_bonds_accepted": 0, "angle_from_the_leaving_atom": 113}, {"atoms": "Si3–O6", "group": "OH", "length_ang": 1.637, "bond_order": 0.75, "charge": -0.91, "hydrogen_bonds_accepted": 0, "angle_from_the_leaving_atom": 114}], "highest_filled_eV": -10.914, "lowest_empty_eV": 0.656}, "etchant_with_its_waters": {"molecules": "HF₂⁻ + 3 H₂O", "highest_filled_eV": -11.33, "imaginary_modes_counted_as_real_per_cm": ["52i"]}}, "mechanism": "associative: the centre takes a new group, and the bond breaks afterwards", "lowest_path_found": [{"point": "the reactants' complex", "molecules": "BSiH₆NO₃ + HF₂⁻ + 3 H₂O", "free_energy_at_25_C_kJ_per_mol": {"ωB97M-V": 17.2, "PBE0-D3(BJ)": 10.0, "r²SCAN-D4": 5.5, "LC-ωPBE-D3(BJ)": 22.4, "CCSD(T)": 22.5, "ωB97M-V in C-PCM": 9.3}, "energy_without_thermal_terms_by_ωB97M-V_kJ_per_mol": -60.8, "centre": "Si3", "centre's_charge": 1.9, "centre's_neighbours": [{"atoms": "Si3–N2", "group": "NH(B), which leaves", "length_ang": 1.731, "bond_order": 0.7, "charge": -0.97, "hydrogen_bonds_accepted": 0}, {"atoms": "Si3–O4", "group": "OH", "length_ang": 1.638, "bond_order": 0.76, "charge": -0.94, "hydrogen_bonds_accepted": 0, "angle_from_the_leaving_atom": 104}, {"atoms": "Si3–O5", "group": "OH", "length_ang": 1.636, "bond_order": 0.77, "charge": -0.94, "hydrogen_bonds_accepted": 0, "angle_from_the_leaving_atom": 109}, {"atoms": "Si3–O6", "group": "OH", "length_ang": 1.639, "bond_order": 0.76, "charge": -0.94, "hydrogen_bonds_accepted": 0, "angle_from_the_leaving_atom": 109}]}, {"point": "saddle 1", "what": "Between the two ends of its descents, Si3–F7 forms.", "unstable_mode_per_cm": "189i", "that_mode_mostly_changes": ["Si3–F7"], "free_energy_at_25_C_kJ_per_mol": {"ωB97M-V": 68.8, "PBE0-D3(BJ)": 69.0, "r²SCAN-D4": 61.7, "LC-ωPBE-D3(BJ)": 75.9, "CCSD(T)": 74.8, "ωB97M-V in C-PCM": 59.7}, "energy_without_thermal_terms_by_ωB97M-V_kJ_per_mol": -9.9, "centre": "Si3", "centre's_charge": 1.89, "centre's_neighbours": [{"atoms": "Si3–N2", "group": "NH(B), which leaves", "length_ang": 1.743, "bond_order": 0.68, "charge": -0.96, "hydrogen_bonds_accepted": 0}, {"atoms": "Si3–O4", "group": "OH", "length_ang": 1.654, "bond_order": 0.73, "charge": -0.89, "hydrogen_bonds_accepted": 1, "angle_from_the_leaving_atom": 115}, {"atoms": "Si3–O5", "group": "OH", "length_ang": 1.651, "bond_order": 0.75, "charge": -0.92, "hydrogen_bonds_accepted": 0, "angle_from_the_leaving_atom": 119}, {"atoms": "Si3–O6", "group": "OH", "length_ang": 1.679, "bond_order": 0.64, "charge": -0.86, "hydrogen_bonds_accepted": 1, "angle_from_the_leaving_atom": 103}, {"atoms": "Si3–F7", "group": "F", "length_ang": 2.293, "bond_order": 0.19, "charge": -0.72, "hydrogen_bonds_accepted": 1, "angle_from_the_leaving_atom": 79}]}, {"point": "intermediate 1", "what": "an adduct", "molecules": "BSiH₆NO₃F⁻ + HF + 3 H₂O", "free_energy_at_25_C_kJ_per_mol": {"ωB97M-V": 38.7, "PBE0-D3(BJ)": 40.0, "r²SCAN-D4": 30.3, "LC-ωPBE-D3(BJ)": 45.6, "CCSD(T)": 41.7, "ωB97M-V in C-PCM": 33.3}, "energy_without_thermal_terms_by_ωB97M-V_kJ_per_mol": -41.2, "centre": "Si3", "centre's_charge": 1.89, "centre's_neighbours": [{"atoms": "Si3–N2", "group": "NH(B), which leaves", "length_ang": 1.766, "bond_order": 0.66, "charge": -0.95, "hydrogen_bonds_accepted": 0}, {"atoms": "Si3–O4", "group": "OH", "length_ang": 1.686, "bond_order": 0.69, "charge": -0.89, "hydrogen_bonds_accepted": 1, "angle_from_the_leaving_atom": 120}, {"atoms": "Si3–O5", "group": "OH", "length_ang": 1.694, "bond_order": 0.67, "charge": -0.88, "hydrogen_bonds_accepted": 1, "angle_from_the_leaving_atom": 118}, {"atoms": "Si3–O6", "group": "OH", "length_ang": 1.767, "bond_order": 0.52, "charge": -0.82, "hydrogen_bonds_accepted": 1, "angle_from_the_leaving_atom": 95}, {"atoms": "Si3–F7", "group": "F", "length_ang": 1.755, "bond_order": 0.47, "charge": -0.67, "hydrogen_bonds_accepted": 0, "angle_from_the_leaving_atom": 89}], "imaginary_modes_counted_as_real_per_cm": ["18i"]}, {"point": "saddle 2", "what": "Between the two ends of its descents, H14 moves from F7 to N2.", "unstable_mode_per_cm": "570i", "that_mode_mostly_changes": ["F7–H14", "N2–H14"], "free_energy_at_25_C_kJ_per_mol": {"ωB97M-V": 71.5, "PBE0-D3(BJ)": 72.9, "r²SCAN-D4": 61.1, "LC-ωPBE-D3(BJ)": 76.2, "CCSD(T)": 76.1, "ωB97M-V in C-PCM": 74.2}, "energy_without_thermal_terms_by_ωB97M-V_kJ_per_mol": -7.7, "note": "By ωB97M-V, with the thermal terms, it lies under a neighbouring minimum, and so is no barrier from that side.", "centre": "Si3", "centre's_charge": 1.89, "centre's_neighbours": [{"atoms": "Si3–N2", "group": "NH₂(B), which leaves", "length_ang": 1.91, "bond_order": 0.46, "charge": -0.91, "hydrogen_bonds_accepted": 0}, {"atoms": "Si3–O4", "group": "OH", "length_ang": 1.687, "bond_order": 0.67, "charge": -0.89, "hydrogen_bonds_accepted": 1, "angle_from_the_leaving_atom": 88}, {"atoms": "Si3–O5", "group": "OH", "length_ang": 1.685, "bond_order": 0.67, "charge": -0.88, "hydrogen_bonds_accepted": 1, "angle_from_the_leaving_atom": 89}, {"atoms": "Si3–O6", "group": "OH", "length_ang": 1.668, "bond_order": 0.71, "charge": -0.91, "hydrogen_bonds_accepted": 0, "angle_from_the_leaving_atom": 90}, {"atoms": "Si3–F8", "group": "F", "length_ang": 1.733, "bond_order": 0.5, "charge": -0.65, "hydrogen_bonds_accepted": 0, "angle_from_the_leaving_atom": 179}], "other_changing_bonds": [{"atoms": "N2–H14", "length_ang": 1.245, "bond_order": 0.44}, {"atoms": "F7–H14", "length_ang": 1.2, "bond_order": 0.36}]}, {"point": "intermediate 2", "what": "an adduct", "molecules": "BSiH₇NO₃F + F⁻ + 3 H₂O", "free_energy_at_25_C_kJ_per_mol": {"ωB97M-V": 73.3, "PBE0-D3(BJ)": 78.4, "r²SCAN-D4": 68.9, "LC-ωPBE-D3(BJ)": 78.9, "CCSD(T)": 77.4, "ωB97M-V in C-PCM": 78.9}, "energy_without_thermal_terms_by_ωB97M-V_kJ_per_mol": -15.8, "centre": "Si3", "centre's_charge": 1.92, "centre's_neighbours": [{"atoms": "Si3–N2", "group": "NH₂(B), which leaves", "length_ang": 2.025, "bond_order": 0.35, "charge": -0.84, "hydrogen_bonds_accepted": 0}, {"atoms": "Si3–O4", "group": "OH", "length_ang": 1.673, "bond_order": 0.69, "charge": -0.88, "hydrogen_bonds_accepted": 1, "angle_from_the_leaving_atom": 86}, {"atoms": "Si3–O5", "group": "OH", "length_ang": 1.672, "bond_order": 0.69, "charge": -0.88, "hydrogen_bonds_accepted": 1, "angle_from_the_leaving_atom": 86}, {"atoms": "Si3–O6", "group": "OH", "length_ang": 1.66, "bond_order": 0.72, "charge": -0.91, "hydrogen_bonds_accepted": 0, "angle_from_the_leaving_atom": 87}, {"atoms": "Si3–F8", "group": "F", "length_ang": 1.7, "bond_order": 0.53, "charge": -0.64, "hydrogen_bonds_accepted": 0, "angle_from_the_leaving_atom": 179}]}, {"point": "saddle 3", "what": "Between the two ends of its descents, Si3–N2 breaks.", "unstable_mode_per_cm": "213i", "that_mode_mostly_changes": ["N2–Si3"], "free_energy_at_25_C_kJ_per_mol": {"ωB97M-V": 73.9, "PBE0-D3(BJ)": 81.2, "r²SCAN-D4": 71.1, "LC-ωPBE-D3(BJ)": 84.2, "CCSD(T)": 79.8, "ωB97M-V in C-PCM": 78.6}, "energy_without_thermal_terms_by_ωB97M-V_kJ_per_mol": -11.7, "centre": "Si3", "centre's_charge": 1.96, "centre's_neighbours": [{"atoms": "Si3–N2", "group": "NH₂(B), which leaves", "length_ang": 2.352, "bond_order": 0.19, "charge": -0.82, "hydrogen_bonds_accepted": 0}, {"atoms": "Si3–O4", "group": "OH", "length_ang": 1.652, "bond_order": 0.72, "charge": -0.88, "hydrogen_bonds_accepted": 1, "angle_from_the_leaving_atom": 82}, {"atoms": "Si3–O5", "group": "OH", "length_ang": 1.653, "bond_order": 0.71, "charge": -0.88, "hydrogen_bonds_accepted": 1, "angle_from_the_leaving_atom": 81}, {"atoms": "Si3–O6", "group": "OH", "length_ang": 1.643, "bond_order": 0.75, "charge": -0.9, "hydrogen_bonds_accepted": 0, "angle_from_the_leaving_atom": 82}, {"atoms": "Si3–F8", "group": "F", "length_ang": 1.659, "bond_order": 0.57, "charge": -0.62, "hydrogen_bonds_accepted": 0, "angle_from_the_leaving_atom": 179}]}, {"point": "the products' complex", "molecules": "SiH₃O₃F + BH₄N + F⁻ + 3 H₂O", "free_energy_at_25_C_kJ_per_mol": {"ωB97M-V": -34.5, "PBE0-D3(BJ)": -38.0, "r²SCAN-D4": -48.3, "LC-ωPBE-D3(BJ)": -26.3, "CCSD(T)": -32.2, "ωB97M-V in C-PCM": -44.6}, "energy_without_thermal_terms_by_ωB97M-V_kJ_per_mol": -112.6, "centre": "Si3", "centre's_charge": 1.98, "centre's_neighbours": [{"atoms": "Si3–N2", "group": "NH₂(B), which leaves", "length_ang": 3.948, "bond_order": 0, "charge": -0.77, "hydrogen_bonds_accepted": 0}, {"atoms": "Si3–O4", "group": "OH", "length_ang": 1.626, "bond_order": 0.77, "charge": -0.94, "hydrogen_bonds_accepted": 1}, {"atoms": "Si3–O5", "group": "OH", "length_ang": 1.617, "bond_order": 0.8, "charge": -0.96, "hydrogen_bonds_accepted": 0}, {"atoms": "Si3–O6", "group": "OH", "length_ang": 1.623, "bond_order": 0.78, "charge": -0.95, "hydrogen_bonds_accepted": 0}, {"atoms": "Si3–F7", "group": "F", "length_ang": 1.617, "bond_order": 0.6, "charge": -0.6, "hydrogen_bonds_accepted": 0}]}], "barrier": {"at_25_C_kJ_per_mol": {"ωB97M-V": 73.9, "PBE0-D3(BJ)": 81.2, "r²SCAN-D4": 71.1, "LC-ωPBE-D3(BJ)": 84.2, "CCSD(T)": 79.8, "ωB97M-V in C-PCM": 78.9}, "range_over_the_methods_kJ_per_mol": 13.1, "that_range_as_percent_of_ωB97M-V's_barrier": 18, "by_ωB97M-V_it_runs": "from the separate reactants to saddle 3", "its_parts_by_ωB97M-V_kJ_per_mol": {"energy_in_a_vacuum": 23.6, "the_continuum": -35.3, "zero_point_energy": 22.0, "thermal_enthalpy": -6.8, "minus_T_times_entropy": 70.4}, "the_same_rise_by_the_structures'_B3LYP-D4_kJ_per_mol": 89.9}, "rates": [{"celsius": 25, "barrier_by_ωB97M-V_kJ_per_mol": 73.9, "log10_of_the_rate_per_second_with_1_mol_per_L_of_etchant": {"ωB97M-V": -0.2, "PBE0-D3(BJ)": -1.4, "r²SCAN-D4": 0.3, "LC-ωPBE-D3(BJ)": -2.0, "CCSD(T)": -1.2, "ωB97M-V in C-PCM": -1.0}, "log10_of_the_dilute_rate_constant_from_the_separate_reactants_by_ωB97M-V_L_per_mol_s": -0.2}, {"celsius": 80, "barrier_by_ωB97M-V_kJ_per_mol": 86.1, "log10_of_the_rate_per_second_with_1_mol_per_L_of_etchant": {"ωB97M-V": 0.1, "PBE0-D3(BJ)": -0.9, "r²SCAN-D4": 0.5, "LC-ωPBE-D3(BJ)": -1.4, "CCSD(T)": -0.7, "ωB97M-V in C-PCM": -0.6}}], "net_reaction": {"about": "That bond's reaction with the neutral reagent, between separate molecules in the continuum with no explicit water, each at 1 mol/L but for water, which is pure. Against eight measured equilibria, ωB97M-V's net reactions are 28 kJ/mol (109%) too favourable for the four in which HF replaces a borate's OH, and 6 (47%) off on average for the rest. Against the NBS tables (Wagman et al., J. Phys. Chem. Ref. Data 11, Suppl. 2, 1982), ωB97M-V in SMD hydrates a lone HF 14 kJ/mol (43%) too weakly, and a water 4 kJ/mol (16%) too strongly, which by itself makes the side with HF too high.", "smiles": "BN[Si](O)(O)O + F >> BN + O[Si](O)(O)F", "free_energy_at_25_C_kJ_per_mol": {"ωB97M-V": -91.5, "PBE0-D3(BJ)": -88.5, "r²SCAN-D4": -96.7, "LC-ωPBE-D3(BJ)": -88.7, "CCSD(T)": -91.1, "ωB97M-V in C-PCM": -93.2}, "energy_without_thermal_terms_by_ωB97M-V_kJ_per_mol": -85.7}, "other_saddles_or_held_points": {"about": "These are the structures' own B3LYP-D4 energies, with no thermal terms, above the reactants' complex. None is on the paths above.", "list": [{"between": ["the products' complex", "a side reaction's product"], "is_a_saddle": true, "energy_kJ_per_mol": 62.6, "changing_bonds_ang": ["B–O 2.87", "N–Si 2.32"]}, {"between": ["intermediate 1", "a side reaction's product"], "is_a_saddle": true, "energy_kJ_per_mol": 75.5, "changing_bonds_ang": ["N–H 1.26", "F–H 1.19"]}]}, "starts_in_the_search": 8059, "series": ["Si(OH)₃ bound to N, in which what changes is the group that leaves", "Si(OH)₃–NHBH₂ with each etchant"], "structures_ang": {"the separate cluster": ["B -0.529 1.111 1.648", "N 0.400 0.400 0.871", "Si 0.089 -0.394 -0.631", "O 1.532 -1.084 -0.985", "O -1.148 -1.463 -0.547", "O -0.454 0.610 -1.805", "H -0.183 1.625 2.686", "H -1.674 1.200 1.268", "H 1.357 0.346 1.222", "H 1.635 -1.573 -1.815", "H -1.106 -2.162 0.122", "H 0.081 1.384 -2.036"], "the reactants' complex": ["B 4.159 0.315 0.950", "N 3.261 -0.087 -0.047", "Si 1.532 -0.061 0.029", "O 1.061 -0.580 -1.451", "O 1.040 1.468 0.343", "O 1.039 -1.071 1.221", "F -1.493 -0.946 1.965", "F -2.574 -2.124 0.315", "O -2.600 1.617 -1.330", "O -1.496 1.659 1.202", "O -1.607 -0.904 -1.857", "H 5.351 0.232 0.764", "H 3.733 0.746 1.998", "H 3.663 -0.448 -0.914", "H 0.095 -0.716 -1.622", "H 0.111 1.593 0.685", "H 0.101 -1.026 1.536", "H -2.081 -1.581 1.102", "H -2.304 0.716 -1.601", "H -3.568 1.585 -1.368", "H -1.605 0.741 1.538", "H -1.970 1.670 0.336", "H -1.855 -1.363 -2.674", "H -1.991 -1.436 -1.119"], "saddle 1": ["B 2.621 0.042 -0.597", "N 1.684 -0.346 0.368", "Si 0.169 0.370 0.849", "O -1.169 -0.525 0.468", "O 0.125 1.288 2.221", "O -0.018 1.642 -0.231", "F 0.436 -1.195 2.503", "F 0.327 4.014 0.175", "O -1.386 -2.857 1.975", "O -1.893 -0.974 -2.139", "O -0.285 1.111 -2.845", "H 2.449 1.029 -1.271", "H 3.621 -0.624 -0.750", "H 1.909 -1.177 0.914", "H -1.327 -1.367 0.953", "H 0.240 0.710 2.993", "H -0.075 1.452 -1.207", "H 0.190 3.032 0.022", "H -0.634 -2.302 2.346", "H -2.100 -2.793 2.627", "H -1.702 -0.830 -1.181", "H -2.838 -0.782 -2.241", "H 0.536 0.757 -3.221", "H -0.879 0.326 -2.732"], "intermediate 1": ["B -0.556 1.064 1.911", "N -0.154 -0.243 1.620", "Si -0.055 -1.192 0.134", "O -1.443 -1.890 -0.522", "O 1.476 -1.452 -0.544", "O -0.296 0.178 -0.955", "F 0.177 -2.632 1.109", "F -2.280 1.221 -1.670", "O -3.824 -0.433 -0.116", "O 1.518 2.235 -0.940", "O 3.485 0.405 -0.485", "H -0.554 1.434 3.067", "H -0.910 1.829 1.049", "H 0.092 -0.797 2.440", "H -1.609 -2.775 -0.164", "H 1.904 -2.240 -0.177", "H -1.368 0.712 -1.322", "H 0.379 0.900 -0.934", "H -3.067 -1.055 -0.163", "H -3.489 0.307 -0.663", "H 2.331 1.691 -0.789", "H 1.624 2.606 -1.829", "H 3.831 0.426 0.420", "H 2.786 -0.296 -0.477"], "saddle 2": ["B -1.676 0.830 -1.553", "N -0.915 0.165 -0.529", "Si -0.435 1.113 1.059", "O 0.345 2.251 0.088", "O 0.447 -0.236 1.553", "O -2.052 1.253 1.447", "F -2.107 -1.847 0.169", "F 0.029 1.973 2.489", "O 2.052 -1.551 -0.220", "O 2.321 0.975 -1.556", "O -0.062 -3.416 -0.721", "H -1.345 0.736 -2.710", "H -2.662 1.454 -1.252", "H -1.569 -0.823 -0.149", "H 0.781 2.954 0.592", "H 0.888 -0.113 2.406", "H 0.710 -2.827 -0.581", "H 1.546 -1.116 0.511", "H 2.851 -1.911 0.195", "H 2.307 0.081 -1.155", "H -2.211 1.735 2.271", "H 1.663 1.477 -1.032", "H -0.825 -2.893 -0.388", "H -0.080 -0.264 -0.935"], "intermediate 2": ["B -1.694 0.887 -1.514", "N -0.927 0.108 -0.560", "Si -0.408 1.155 1.093", "O 0.341 2.222 0.046", "O 0.430 -0.215 1.559", "O -2.033 1.282 1.405", "F -2.110 -2.092 0.240", "F 0.048 2.029 2.478", "O 2.052 -1.560 -0.212", "O 2.332 0.925 -1.600", "O -0.103 -3.441 -0.699", "H -1.136 1.392 -2.453", "H -2.877 1.018 -1.343", "H -1.452 -0.744 -0.184", "H 0.781 2.964 0.488", "H 0.862 -0.134 2.424", "H 0.663 -2.850 -0.564", "H 1.550 -1.125 0.517", "H 2.849 -1.923 0.203", "H 2.316 0.043 -1.172", "H -2.243 1.759 2.221", "H 1.683 1.446 -1.086", "H -0.883 -2.934 -0.327", "H -0.041 -0.210 -0.960"], "saddle 3": ["B -1.795 0.884 -1.524", "N -0.969 0.060 -0.714", "Si -0.352 1.266 1.208", "O 0.411 2.210 0.088", "O 0.368 -0.181 1.557", "O -1.981 1.393 1.376", "F -2.050 -2.221 0.291", "F 0.103 2.090 2.574", "O 2.033 -1.555 -0.198", "O 2.377 0.898 -1.597", "O -0.057 -3.495 -0.712", "H -1.298 1.607 -2.351", "H -2.990 0.867 -1.359", "H -1.398 -0.786 -0.272", "H 0.892 2.967 0.461", "H 0.766 -0.233 2.441", "H 0.698 -2.890 -0.577", "H 1.500 -1.107 0.498", "H 2.812 -1.903 0.261", "H 2.349 0.015 -1.170", "H -2.273 1.839 2.187", "H 1.733 1.420 -1.081", "H -0.842 -3.009 -0.313", "H -0.036 -0.137 -1.075"], "the products' complex": ["B -1.198 -1.755 2.663", "N -0.613 -1.078 1.606", "Si 0.333 2.353 -0.105", "O 1.034 1.500 1.089", "O 0.926 2.003 -1.568", "O -1.286 2.289 -0.005", "F 0.658 3.914 0.162", "F 1.760 -0.335 -1.972", "O 2.899 -0.251 0.350", "O -0.424 -1.602 -1.423", "O -2.440 0.196 -1.178", "H -1.178 -1.268 3.773", "H -1.725 -2.828 2.471", "H -0.597 -1.426 0.647", "H 1.780 0.870 0.870", "H 1.266 1.067 -1.767", "H -1.743 1.509 -0.432", "H 0.433 -1.153 -1.678", "H 2.767 -1.089 0.818", "H 2.522 -0.394 -0.564", "H -0.154 -0.173 1.697", "H -0.552 -2.317 -2.063", "H -2.744 0.443 -2.064", "H -1.724 -0.477 -1.326"]}, "run_times": ["search by a learned potential (OrbMol-v2) plus a model of solvation (24 atoms): 1,012 s on 32 vCPUs (Intel Xeon).", "convergence of saddles, with the descents to their ends, by B3LYP-D4 in C-PCM water, in PySCF, 8 runs (24 atoms): 84 to 1,112 s each on 8 vCPUs (AMD EPYC, Intel Xeon).", "relaxation of the lowest candidates by B3LYP-D4 in C-PCM water, in PySCF, 5 runs (24 atoms): 117 to 1,425 s each on 8 vCPUs (AMD EPYC).", "vibrations by B3LYP-D4 in C-PCM water, in PySCF, 7 runs (24 atoms): 480 to 625 s each on 16 vCPUs (AMD EPYC).", "search by a learned potential (OrbMol-v2) plus a model of solvation, 2 runs (12 atoms): 90 to 333 s each on 16 vCPUs (AMD EPYC).", "relaxation of the lowest candidates by B3LYP-D4 in C-PCM water, in PySCF, 5 runs (2 to 12 atoms): 12 to 150 s each on 4 vCPUs (AMD EPYC).", "vibrations by B3LYP-D4 in C-PCM water, in PySCF, 5 runs (2 to 12 atoms): 7 to 208 s each on 4 vCPUs (AMD EPYC).", "search by a learned potential (OrbMol-v2) plus a model of solvation, 3 runs (2 to 8 atoms): 11 to 142 s each on 4 vCPUs (AMD EPYC, Intel Xeon).", "def2-TZVPD single points in PySCF, in four functionals in SMD water, and in ωB97M-V also in C-PCM and a vacuum, 12 runs (2 to 24 atoms): 11 to 804 s each on 4 vCPUs (AMD EPYC, Intel Xeon)."]}